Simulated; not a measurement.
{"formula": "Ba3Fe2NpO9", "space_group": "P-3m1", "property": "magnetic ground state among collinear orders", "method": {"name": "r²SCAN+U (U = 2.5 eV on Fe and 1 eV on Np)", "program": "dft", "known_error": "On oxides and halides with a U in our tests, it told rightly whether a magnet has a net moment or is an antiferromagnet in 158 of 184, missed measured ordered moments by 0.3 μB on average, and gave an order to 10 of 11 that really have none."}, "notes": ["The moments are spins alone, and a site's is that within a sphere whose radius is about 0.4 of its atom's shortest bond.", "The values with spin–orbit coupling rest on a further run, with no atom moved and the spins started along c. All the others leave it out. A small change in an actinide's spin doesn't show that the coupling matters little.", "The moments on neptunium are the spins alone, without the orbital moment, which opposes the spin and is usually as large or larger. The real moments on neptunium, and their order, may be quite different, or they may vanish.", "In our tests on oxides, the gap in r²SCAN with a U missed measured ones by 0.5 eV on average, and was about as often too wide as too narrow.", "With spin–orbit coupling a gap in r²SCAN+U is usually too narrow, so it needn't be nearer the real one than the gap without."], "caution": "Some of these results are doubtful; see the notes after them.", "values": {"magnetic_order": "antiferromagnetic", "kind_of_order_is_decided_in_this_method": true, "net_moment_μB_per_formula_unit": 0.0, "site_moments_μB": {"Fe": [3.87, -3.87], "Np": [1.21, -1.21]}, "with_spin_orbit": {"sizes_of_spin_moments_μB": {"Fe": 3.87, "Np": 1.13}}, "without_it_on_the_same_k_points": {"sizes_of_spin_moments_μB": {"Fe": 3.87, "Np": 1.21}}, "list_of_orders": [{"order": "the ground state's order (spins opposed in all of the Fe–Fe pairs at 3.97 Å and none of the Fe–Np pairs at 4.20 Å)", "energy_meV_per_magnetic_atom": -124}, {"order": "spins opposed in all of the Fe–Fe pairs at 3.97 Å and half of the Fe–Np pairs at 4.20 Å", "energy_meV_per_magnetic_atom": -90}, {"order": "spins opposed in 2/3 of the Fe–Fe pairs at 3.97 Å and 1/3 of the Fe–Np pairs at 4.20 Å", "energy_meV_per_magnetic_atom": -67}, {"order": "spins opposed in all of the Fe–Fe pairs at 3.97 Å and all of the Fe–Np pairs at 4.20 Å (0.9 μB on Np)", "energy_meV_per_magnetic_atom": -62}, {"order": "parallel spins", "energy_meV_per_magnetic_atom": 0}, {"order": "Fe opposed to Np (spins opposed in none of the Fe–Fe pairs at 3.97 Å and all of the Fe–Np pairs at 4.20 Å) (0.8 μB on Np)", "energy_meV_per_magnetic_atom": 73}]}, "structure": {"cell": {"a": 5.801, "c": 7.171}, "sites": [["Ba", "1a", 0, 0, 0], ["Ba", "2d", "1/3", "2/3", 0.3182], ["Fe", "2d", "1/3", "2/3", 0.8551], ["Np", "1b", 0, 0, 0.5], ["O", "3e", 0.5, 0, 0], ["O", "6i", 0.1674, 0.8326, 0.6676]], "relaxed_in": "r²SCAN+U (U = 2.5 eV on Fe and 1 eV on Np)", "starting_structure": "a calculated one from the Alexandria database"}, "ground_state": {"method": "r²SCAN+U", "program": "dft", "energy_above_hull_meV_per_atom": 0}, "notes_on_the_results": {"notes": ["By their coarse meshes of k-points, the list's energies can be several meV off.", "Spins are opposed in all of the Fe–Fe pairs at 3.94 Å and in none of the Fe–Np pairs at 4.21 Å. The spins form (001) layers 2.1 to 2.5 Å apart, three up and three down. The pairs that O bridges at over 140° are Fe–O–Fe at 3.94 Å (180°), all opposed; and Fe–O–Np at 4.21 Å (177°), all parallel.", "This is the lowest state found from 13 collinear starts. The list's distances and energies, per Fe or Np atom, are from rougher runs with fewer k-points, on the structure relaxed from parallel spins. With the two compared states relaxed and with the full k-points, this state lies 127 meV per Fe or Np atom below parallel spins. The list leaves out further states, from −52 up.", "The electrons with a U may settle in several states, and this is the lowest that a search found in this cell.", "The ground state's band edges weren't searched for again with spin–orbit coupling, so its gap with that may be too wide."]}}